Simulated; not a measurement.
{"material": "amorphous Nb₀.₉Hf₀.₁O₂.₄₅ on Ge₇Sn", "family": "amorphous insulators on silicon, germanium and other cubic channels", "design": {"channel": "Ge7Sn", "host": "Nb", "guest": "Hf", "share": 0.1, "nitrogen": 0}, "what": "one periodic stack of amorphous Nb₀.₉Hf₀.₁O₂.₄₅ and Ge₇Sn(001), with two interfaces", "formula": "Hf4Nb34Sn12Ge76O109", "method": "A stack is periodic, with two abrupt interfaces on Ge₇Sn(001), and has no native oxide, interlayer, hydrogen or fixed charge. The insulator has just enough extra anions to take the electrons of the faces' cut bonds. The channel is an unstrained, ordered cell of eight atoms, and not a random alloy. The insulator was melted and quenched between the faces by the learned potential PET-MAD, with every mass set to 25 u, under restraints that keep the channel whole, its back bonds free of anions, the anions apart and the film unpolarised. Then r²SCAN relaxed it for up to about eight steps at one k-point, with the channel's inner planes held, and lined up the two sides by the potentials at their atoms. The insulator's edges are medians over 6 cells of the glass alone, which PET-MAD quenched and r²SCAN relaxed. They are from PBE0 with 1/ε∞ of exact exchange, in one snapshot of PET-MAD's zero-point and 300 K vibrations. The channel's edges are HSE06's at r²SCAN's lattice, with the valence edge raised as spin–orbit coupling raises r²SCAN's. The code is our DFT code, but for the channel's lattice and spin–orbit shift and the glass's ε∞, which are VASP's.", "check_against_measurements": {"summary": "This method failed its check, against internal photoemission from one group on 12 channels and photoemission from seven groups on silicon. Between channels, a change in the insulator's conduction edge over the channel's valence edge was 0.68 eV off (root mean square), where 0.5 was allowed and predicting no change gives 0.70. A change of insulator was 0.69 eV off for electrons, against 0.64, and 0.87 for holes, against 0.92. Without silica, both were about twice as far off as predicting no change. Against internal photoemission, the conduction edges of insulators other than silica lay 0.5 eV too low on silicon, on average, and 0.5 eV too high on germanium. Barriers for holes were 0.7 eV too high on average, and Al₂O₃'s and HfO₂'s on silicon 0.9 to 2.3 eV too high. Nine of the alloy channels weren't compared, SiGe among them. The channel's gap, which the barrier for electrons subtracts, is unchecked, as are the density, the permittivity and the bonds.", "properties": {}}, "caveats": ["The potential feels no long-range field, and it sets where the ions near the interface end up, and so the interface's dipole. Melting eight pairs again in r²SCAN moved their mean barriers by up to 0.7 eV, and the standard errors leave that out.", "A stack has a gap if r²SCAN gives it over 0.3 eV at its one k-point. The others are averaged in, and the mean is unsound if they are the majority.", "By our own rule, a cell is partly crystallised if its cations' strongest Bragg peak is over half a perfect crystal's. Glassy ones have 0.15 to 0.4 of it, and some lie between.", "The hybrid's gaps of these glasses can miss those of real films by about 2 eV either way. Silica's is 9.9 eV against a measured 8.9 (Afanas'ev and Stesmans, 2000)."], "caution": "Some of these results are doubtful; see the notes after them.", "this_stack": {"electron_barrier_ev": 1.61, "hole_barrier_ev": 3.726, "r2scan_gap_at_one_k_point_ev": 0.653}, "mean_of_all_stacks": {"electron_barrier_ev": 1.441, "hole_barrier_ev": 3.893, "percent_with_a_gap": 50.0}, "partly_crystallised": false, "strongest_bragg_peak_of_the_cations": 0.196, "mean_atom_of_the_channel_faces": {"bonds_to_insulator_anions": 2.125, "bonds_to_insulator_cations": 0.062, "bonds_along_the_face": 0.0, "share_with_under_four_bonds": 0.0}, "largest_force_left_ev_angstrom": 0.133, "quench_ps": 13.8, "structure_from_learned_potential": {"lattice_angstrom": [[11.592, 0.0, 0.0], [0.0, 11.592, 0.0], [0.0, 0.0, 38.922]], "sites_fractional": [["Ge", 0.9788, 0.9821, 0.3744], ["Ge", 0.2428, 0.2913, 0.3728], ["Ge", 0.0145, 0.5266, 0.3801], ["Ge", 0.214, 0.7412, 0.3789], ["Ge", 0.5218, 0.0298, 0.3679], ["Ge", 0.7139, 0.2344, 0.3718], ["Ge", 0.4729, 0.4693, 0.3775], ["Ge", 0.75, 0.8016, 0.3783], ["Ge", 0.1167, 0.4001, 0.3352], ["Sn", 0.3551, 0.1344, 0.3369], ["Ge", 0.1134, 0.871, 0.337], ["Sn", 0.3765, 0.6381, 0.3419], ["Ge", 0.6086, 0.3714, 0.3357], ["Sn", 0.8747, 0.1335, 0.3361], ["Ge", 0.6301, 0.8918, 0.333], ["Sn", 0.8531, 0.6297, 0.3437], ["Ge", 0.0074, 0.2621, 0.2988], ["Ge", 0.2401, 0.9909, 0.2992], ["Ge", 0.9919, 0.7452, 0.3002], ["Ge", 0.2534, 0.5083, 0.299], ["Ge", 0.4941, 0.2498, 0.2971], ["Ge", 0.7537, 0.0035, 0.2958], ["Ge", 0.5062, 0.758, 0.2997], ["Ge", 0.7415, 0.4945, 0.3007], ["Ge", 0.125, 0.125, 0.2618], ["Ge", 0.375, 0.375, 0.2618], ["Ge", 0.125, 0.625, 0.2618], ["Ge", 0.375, 0.875, 0.2618], ["Ge", 0.625, 0.125, 0.2618], ["Ge", 0.875, 0.375, 0.2618], ["Ge", 0.625, 0.625, 0.2618], ["Ge", 0.875, 0.875, 0.2618], ["Ge", 0.0041, 0.9959, 0.2258], ["Ge", 0.2459, 0.2541, 0.2258], ["Ge", 0.0041, 0.4959, 0.2258], ["Ge", 0.2459, 0.7541, 0.2258], ["Ge", 0.5041, 0.9959, 0.2258], ["Ge", 0.7459, 0.2541, 0.2258], ["Ge", 0.5041, 0.4959, 0.2258], ["Ge", 0.7459, 0.7541, 0.2258], ["Ge", 0.125, 0.375, 0.1874], ["Sn", 0.375, 0.125, 0.1874], ["Ge", 0.125, 0.875, 0.1874], ["Sn", 0.375, 0.625, 0.1874], ["Ge", 0.625, 0.375, 0.1874], ["Sn", 0.875, 0.125, 0.1874], ["Ge", 0.625, 0.875, 0.1874], ["Sn", 0.875, 0.625, 0.1874], ["Ge", 0.0041, 0.2541, 0.1489], ["Ge", 0.2459, 0.9959, 0.1489], ["Ge", 0.0041, 0.7541, 0.1489], ["Ge", 0.2459, 0.4959, 0.1489], ["Ge", 0.5041, 0.2541, 0.1489], ["Ge", 0.7459, 0.9959, 0.1489], ["Ge", 0.5041, 0.7541, 0.1489], ["Ge", 0.7459, 0.4959, 0.1489], ["Ge", 0.125, 0.125, 0.1129], ["Ge", 0.375, 0.375, 0.1129], ["Ge", 0.125, 0.625, 0.1129], ["Ge", 0.375, 0.875, 0.1129], ["Ge", 0.625, 0.125, 0.1129], ["Ge", 0.875, 0.375, 0.1129], ["Ge", 0.625, 0.625, 0.1129], ["Ge", 0.875, 0.875, 0.1129], ["Ge", 0.0024, 0.0036, 0.0759], ["Ge", 0.2423, 0.2587, 0.0755], ["Ge", 0.0046, 0.4976, 0.0774], ["Ge", 0.2553, 0.7434, 0.0753], ["Ge", 0.4992, 0.9991, 0.0747], ["Ge", 0.7466, 0.2515, 0.0761], ["Ge", 0.4984, 0.4906, 0.074], ["Ge", 0.7423, 0.7563, 0.0796], ["Ge", 0.1156, 0.3779, 0.0373], ["Sn", 0.3721, 0.1393, 0.034], ["Ge", 0.142, 0.8858, 0.0436], ["Sn", 0.3627, 0.6032, 0.0297], ["Ge", 0.6299, 0.3694, 0.0368], ["Sn", 0.8642, 0.1216, 0.0331], ["Ge", 0.6378, 0.8773, 0.0395], ["Sn", 0.8834, 0.6413, 0.0423], ["Ge", 0.0047, 0.2592, 0.9938], ["Ge", 0.2649, 0.9781, 0.9986], ["Ge", 0.9946, 0.805, 0.008], ["Ge", 0.2153, 0.4784, 0.9874], ["Ge", 0.5453, 0.2103, 0.9938], ["Ge", 0.7973, 0.9825, 0.9813], ["Ge", 0.5448, 0.708, 0.0028], ["Ge", 0.7599, 0.5055, 0.0029], ["O", 0.5597, 0.0713, 0.5958], ["O", 0.9982, 0.2956, 0.8017], ["O", 0.0646, 0.7332, 0.9739], ["O", 0.1921, 0.9833, 0.8922], ["O", 0.7263, 0.5286, 0.9175], ["O", 0.5064, 0.9944, 0.9227], ["O", 0.5506, 0.3128, 0.6609], ["O", 0.325, 0.1472, 0.9274], ["O", 0.6328, 0.7241, 0.8983], ["O", 0.7715, 0.8446, 0.5584], ["O", 0.8362, 0.3928, 0.5706], ["Nb", 0.2992, 0.0641, 0.5961], ["O", 0.0889, 0.3973, 0.8636], ["Nb", 0.6422, 0.2149, 0.4967], ["O", 0.4726, 0.3211, 0.8881], ["O", 0.7935, 0.0851, 0.5634], ["Nb", 0.5347, 0.9613, 0.6287], ["O", 0.7927, 0.3194, 0.4011], ["O", 0.6949, 0.2961, 0.4594], ["Nb", 0.6481, 0.9656, 0.8528], ["O", 0.37, 0.2049, 0.5916], ["O", 0.4939, 0.2792, 0.7824], ["O", 0.1671, 0.1549, 0.8388], ["Nb", 0.4629, 0.165, 0.9096], ["Nb", 0.8144, 0.1199, 0.8997], ["O", 0.6599, 0.6126, 0.9839], ["O", 0.3667, 0.0085, 0.5522], ["O", 0.2592, 0.067, 0.4322], ["O", 0.9855, 0.0691, 0.9171], ["O", 0.5748, 0.0611, 0.8166], ["O", 0.7268, 0.0841, 0.497], ["O", 0.9337, 0.9138, 0.9815], ["O", 0.6015, 0.0949, 0.7389], ["Nb", 0.8248, 0.2311, 0.5842], ["O", 0.7506, 0.2268, 0.7875], ["Hf", 0.3337, 0.2604, 0.7579], ["O", 0.3043, 0.3719, 0.8405], ["Nb", 0.3928, 0.4514, 0.8742], ["O", 0.6183, 0.8412, 0.612], ["O", 0.1379, 0.2445, 0.9099], ["O", 0.7868, 0.0817, 0.9464], ["Nb", 0.7991, 0.9608, 0.5284], ["Nb", 0.2993, 0.0602, 0.8315], ["O", 0.1205, 0.6292, 0.3935], ["O", 0.9711, 0.2206, 0.5503], ["O", 0.8979, 0.1266, 0.8565], ["O", 0.1607, 0.2702, 0.4099], ["O", 0.5162, 0.4932, 0.4208], ["Nb", 0.443, 0.9927, 0.5103], ["Hf", 0.9087, 0.9692, 0.8375], ["O", 0.8698, 0.5775, 0.9648], ["O", 0.9875, 0.3454, 0.9552], ["O", 0.5966, 0.9882, 0.6745], ["O", 0.0498, 0.2705, 0.6744], ["Nb", 0.149, 0.3137, 0.8283], ["Nb", 0.7174, 0.6831, 0.9358], ["O", 0.8284, 0.6925, 0.614], ["O", 0.8773, 0.8791, 0.3887], ["O", 0.1977, 0.9668, 0.9587], ["Nb", 0.4738, 0.6966, 0.8768], ["O", 0.294, 0.3466, 0.6621], ["O", 0.0989, 0.7316, 0.9025], ["O", 0.7412, 0.604, 0.5475], ["O", 0.5871, 0.6207, 0.6044], ["O", 0.7814, 0.8716, 0.4874], ["Nb", 0.5863, 0.4937, 0.6341], ["O", 0.8152, 0.2868, 0.9057], ["O", 0.9766, 0.5012, 0.9104], ["Nb", 0.857, 0.373, 0.4437], ["O", 0.262, 0.9058, 0.8304], ["O", 0.4531, 0.5803, 0.8438], ["Nb", 0.6012, 0.1654, 0.782], ["Nb", 0.4184, 0.3903, 0.6912], ["Nb", 0.1769, 0.8435, 0.8729], ["Hf", 0.6325, 0.8429, 0.4653], ["O", 0.9397, 0.0429, 0.6777], ["O", 0.5388, 0.8522, 0.8555], ["O", 0.433, 0.943, 0.3943], ["Hf", 0.101, 0.1553, 0.4415], ["O", 0.9542, 0.2514, 0.4529], ["O", 0.3378, 0.1105, 0.7879], ["O", 0.7539, 0.9234, 0.8184], ["O", 0.5694, 0.9012, 0.5171], ["O", 0.534, 0.7551, 0.9579], ["O", 0.2385, 0.1846, 0.718], ["Nb", 0.5217, 0.2369, 0.6148], ["O", 0.3995, 0.9034, 0.989], ["O", 0.5088, 0.3922, 0.6007], ["O", 0.3597, 0.3744, 0.3882], ["O", 0.7071, 0.8721, 0.962], ["O", 0.4887, 0.5254, 0.6752], ["O", 0.3183, 0.9232, 0.4862], ["O", 0.6529, 0.1118, 0.8825], ["Nb", 0.5801, 0.1451, 0.6906], ["Nb", 0.9089, 0.1949, 0.7773], ["Nb", 0.1314, 0.0936, 0.932], ["O", 0.6194, 0.1266, 0.3903], ["O", 0.8962, 0.2086, 0.626], ["O", 0.4643, 0.1288, 0.6516], ["Nb", 0.0044, 0.6573, 0.9359], ["O", 0.6113, 0.4595, 0.5017], ["O", 0.2138, 0.1083, 0.6392], ["O", 0.9678, 0.4633, 0.4192], ["O", 0.1557, 0.0628, 0.5717], ["O", 0.5026, 0.9551, 0.4564], ["O", 0.9166, 0.2135, 0.7302], ["O", 0.462, 0.2436, 0.7146], ["O", 0.1302, 0.142, 0.4937], ["Nb", 0.9004, 0.1834, 0.6778], ["O", 0.6747, 0.8062, 0.4169], ["O", 0.8545, 0.4327, 0.4948], ["O", 0.3529, 0.4207, 0.7324], ["O", 0.7938, 0.9502, 0.8803], ["O", 0.0392, 0.8621, 0.8469], ["O", 0.4569, 0.5763, 0.9074], ["O", 0.4096, 0.0993, 0.8634], ["O", 0.124, 0.54, 0.9538], ["O", 0.2388, 0.3654, 0.958], ["O", 0.3262, 0.7614, 0.8802], ["O", 0.8628, 0.7366, 0.9211], ["O", 0.9443, 0.047, 0.7906], ["Nb", 0.6088, 0.5344, 0.459], ["O", 0.5918, 0.0582, 0.9898], ["Nb", 0.5381, 0.9271, 0.9635], ["O", 0.7277, 0.467, 0.6434], ["Nb", 0.715, 0.7152, 0.5877], ["O", 0.6809, 0.2432, 0.6061], ["O", 0.751, 0.528, 0.4413], ["O", 0.4892, 0.1504, 0.4999], ["O", 0.1037, 0.1568, 0.9773], ["O", 0.0274, 0.0389, 0.4133], ["Nb", 0.8419, 0.4206, 0.9323], ["Nb", 0.1259, 0.4017, 0.9181], ["O", 0.7308, 0.1912, 0.6833], ["Nb", 0.1979, 0.2184, 0.6736], ["O", 0.9622, 0.9799, 0.5244], ["Nb", 0.3425, 0.9364, 0.4361], ["O", 0.5722, 0.6848, 0.4714], ["O", 0.2574, 0.477, 0.8983], ["O", 0.7703, 0.3821, 0.9747], ["O", 0.2556, 0.8098, 0.4183], ["Nb", 0.0594, 0.1049, 0.5348], ["O", 0.5384, 0.2324, 0.9491], ["O", 0.2075, 0.3332, 0.7823], ["Nb", 0.7584, 0.4535, 0.532], ["O", 0.6902, 0.2866, 0.5367], ["O", 0.3728, 0.9373, 0.6192]]}, "structure_after_r2scan": {"lattice_angstrom": [[11.592, 0.0, 0.0], [0.0, 11.592, 0.0], [0.0, 0.0, 38.922]], "sites_fractional": [["Ge", 0.9846, 0.9717, 0.373], ["Ge", 0.2544, 0.2868, 0.3719], ["Ge", 0.0282, 0.5209, 0.3768], ["Ge", 0.2224, 0.7341, 0.3769], ["Ge", 0.5329, 0.0284, 0.3679], ["Ge", 0.7233, 0.2281, 0.3701], ["Ge", 0.4837, 0.4609, 0.3781], ["Ge", 0.7597, 0.7916, 0.3734], ["Ge", 0.1278, 0.3938, 0.3343], ["Sn", 0.3636, 0.1288, 0.3374], ["Ge", 0.1202, 0.8655, 0.3365], ["Sn", 0.3877, 0.6316, 0.3426], ["Ge", 0.6139, 0.366, 0.3357], ["Sn", 0.8836, 0.1273, 0.3359], ["Ge", 0.6355, 0.8901, 0.3321], ["Sn", 0.8628, 0.6211, 0.342], ["Ge", 0.0098, 0.2617, 0.298], ["Ge", 0.2423, 0.9908, 0.2988], ["Ge", 0.9953, 0.7451, 0.2992], ["Ge", 0.2576, 0.5086, 0.2983], ["Ge", 0.4956, 0.2493, 0.2967], ["Ge", 0.756, 0.0047, 0.295], ["Ge", 0.5081, 0.7581, 0.299], ["Ge", 0.7421, 0.4923, 0.2996], ["Ge", 0.125, 0.125, 0.2618], ["Ge", 0.375, 0.375, 0.2618], ["Ge", 0.125, 0.625, 0.2618], ["Ge", 0.375, 0.875, 0.2618], ["Ge", 0.625, 0.125, 0.2618], ["Ge", 0.875, 0.375, 0.2618], ["Ge", 0.625, 0.625, 0.2618], ["Ge", 0.875, 0.875, 0.2618], ["Ge", 0.0041, 0.9959, 0.2258], ["Ge", 0.2459, 0.2541, 0.2258], ["Ge", 0.0041, 0.4959, 0.2258], ["Ge", 0.2459, 0.7541, 0.2258], ["Ge", 0.5041, 0.9959, 0.2258], ["Ge", 0.7459, 0.2541, 0.2258], ["Ge", 0.5041, 0.4959, 0.2258], ["Ge", 0.7459, 0.7541, 0.2258], ["Ge", 0.125, 0.375, 0.1874], ["Sn", 0.375, 0.125, 0.1874], ["Ge", 0.125, 0.875, 0.1874], ["Sn", 0.375, 0.625, 0.1874], ["Ge", 0.625, 0.375, 0.1874], ["Sn", 0.875, 0.125, 0.1874], ["Ge", 0.625, 0.875, 0.1874], ["Sn", 0.875, 0.625, 0.1874], ["Ge", 0.0041, 0.2541, 0.1489], ["Ge", 0.2459, 0.9959, 0.1489], ["Ge", 0.0041, 0.7541, 0.1489], ["Ge", 0.2459, 0.4959, 0.1489], ["Ge", 0.5041, 0.2541, 0.1489], ["Ge", 0.7459, 0.9959, 0.1489], ["Ge", 0.5041, 0.7541, 0.1489], ["Ge", 0.7459, 0.4959, 0.1489], ["Ge", 0.125, 0.125, 0.1129], ["Ge", 0.375, 0.375, 0.1129], ["Ge", 0.125, 0.625, 0.1129], ["Ge", 0.375, 0.875, 0.1129], ["Ge", 0.625, 0.125, 0.1129], ["Ge", 0.875, 0.375, 0.1129], ["Ge", 0.625, 0.625, 0.1129], ["Ge", 0.875, 0.875, 0.1129], ["Ge", 0.9986, 0.0077, 0.0763], ["Ge", 0.2443, 0.2606, 0.0766], ["Ge", 0.0038, 0.4975, 0.0777], ["Ge", 0.2529, 0.7453, 0.0761], ["Ge", 0.5042, 0.9945, 0.0748], ["Ge", 0.7498, 0.2501, 0.0762], ["Ge", 0.4943, 0.4896, 0.0747], ["Ge", 0.7485, 0.7501, 0.0781], ["Ge", 0.1185, 0.3788, 0.0391], ["Sn", 0.3711, 0.1348, 0.0367], ["Ge", 0.133, 0.8828, 0.045], ["Sn", 0.3642, 0.6079, 0.0306], ["Ge", 0.616, 0.3576, 0.0388], ["Sn", 0.8654, 0.1251, 0.0313], ["Ge", 0.642, 0.8734, 0.0384], ["Sn", 0.8819, 0.6282, 0.0384], ["Ge", 0.0115, 0.262, 0.9968], ["Ge", 0.2559, 0.9831, 0.0032], ["Ge", 0.9941, 0.7955, 0.0081], ["Ge", 0.2177, 0.481, 0.9909], ["Ge", 0.5377, 0.1985, 0.995], ["Ge", 0.7736, 0.9711, 0.9874], ["Ge", 0.5451, 0.7071, 0.0033], ["Ge", 0.7318, 0.4986, 0.0079], ["O", 0.584, 0.0351, 0.5934], ["O", 0.016, 0.2988, 0.7964], ["O", 0.0715, 0.7517, 0.9707], ["O", 0.1888, 0.9771, 0.896], ["O", 0.7471, 0.5314, 0.9167], ["O", 0.491, 0.9931, 0.9243], ["O", 0.5741, 0.284, 0.6556], ["O", 0.3206, 0.152, 0.9251], ["O", 0.6347, 0.7184, 0.9038], ["O", 0.8024, 0.8139, 0.5552], ["O", 0.8696, 0.3555, 0.5683], ["Nb", 0.3292, 0.0198, 0.5922], ["O", 0.0988, 0.3894, 0.8605], ["Nb", 0.6751, 0.1923, 0.4918], ["O", 0.4745, 0.3208, 0.8882], ["O", 0.8043, 0.0548, 0.5557], ["Nb", 0.5635, 0.9287, 0.6271], ["O", 0.8068, 0.3093, 0.3999], ["O", 0.7064, 0.3013, 0.4582], ["Nb", 0.6559, 0.9721, 0.853], ["O", 0.3925, 0.1663, 0.5875], ["O", 0.5132, 0.2715, 0.776], ["O", 0.188, 0.1586, 0.8372], ["Nb", 0.4625, 0.1637, 0.9094], ["Nb", 0.8192, 0.112, 0.9043], ["O", 0.6588, 0.6156, 0.9834], ["O", 0.4095, 0.9675, 0.5504], ["O", 0.2744, 0.0517, 0.431], ["O", 0.9856, 0.0667, 0.922], ["O", 0.5837, 0.0667, 0.8159], ["O", 0.7626, 0.0664, 0.4869], ["O", 0.9099, 0.8976, 0.9865], ["O", 0.6166, 0.0768, 0.7363], ["Nb", 0.8463, 0.1952, 0.5789], ["O", 0.767, 0.2193, 0.7826], ["Hf", 0.3501, 0.247, 0.7525], ["O", 0.3127, 0.3852, 0.8383], ["Nb", 0.3998, 0.4531, 0.8737], ["O", 0.6513, 0.8103, 0.6112], ["O", 0.1281, 0.2477, 0.9128], ["O", 0.7826, 0.0628, 0.9488], ["Nb", 0.8073, 0.9264, 0.5227], ["Nb", 0.317, 0.0623, 0.8282], ["O", 0.128, 0.625, 0.3923], ["O", 0.0015, 0.1699, 0.552], ["O", 0.908, 0.1284, 0.8613], ["O", 0.1727, 0.2557, 0.4085], ["O", 0.5404, 0.4735, 0.4207], ["Nb", 0.4803, 0.97, 0.5074], ["Hf", 0.9182, 0.9783, 0.8385], ["O", 0.882, 0.6026, 0.9619], ["O", 0.9925, 0.3564, 0.9605], ["O", 0.6269, 0.9638, 0.6723], ["O", 0.0745, 0.2368, 0.6674], ["Nb", 0.1618, 0.3161, 0.8249], ["Nb", 0.7465, 0.6939, 0.9364], ["O", 0.8662, 0.6756, 0.6161], ["O", 0.8783, 0.8746, 0.3879], ["O", 0.1991, 0.9707, 0.9619], ["Nb", 0.4836, 0.6965, 0.8789], ["O", 0.3195, 0.3156, 0.6552], ["O", 0.1129, 0.7254, 0.8996], ["O", 0.7985, 0.5769, 0.5493], ["O", 0.6315, 0.5866, 0.6013], ["O", 0.8099, 0.8401, 0.4811], ["Nb", 0.6212, 0.4568, 0.6295], ["O", 0.8209, 0.2806, 0.9119], ["O", 0.9908, 0.4975, 0.9114], ["Nb", 0.8813, 0.3627, 0.4403], ["O", 0.2701, 0.9125, 0.8305], ["O", 0.4704, 0.5805, 0.8454], ["Nb", 0.6174, 0.156, 0.7781], ["Nb", 0.4419, 0.3664, 0.6845], ["Nb", 0.1844, 0.8446, 0.8725], ["Hf", 0.6585, 0.8097, 0.4603], ["O", 0.9601, 0.0148, 0.6771], ["O", 0.5582, 0.8503, 0.8574], ["O", 0.4537, 0.9391, 0.3963], ["Hf", 0.1159, 0.1382, 0.4395], ["O", 0.9701, 0.236, 0.4503], ["O", 0.3595, 0.1008, 0.7838], ["O", 0.7648, 0.9361, 0.8184], ["O", 0.6211, 0.8921, 0.515], ["O", 0.4993, 0.7562, 0.9615], ["O", 0.2596, 0.1632, 0.713], ["Nb", 0.542, 0.2045, 0.61], ["O", 0.3963, 0.9194, 0.9943], ["O", 0.5336, 0.3604, 0.5962], ["O", 0.3654, 0.3734, 0.3896], ["O", 0.6952, 0.8556, 0.9614], ["O", 0.5213, 0.4973, 0.6691], ["O", 0.3403, 0.9193, 0.4858], ["O", 0.6542, 0.1081, 0.8855], ["Nb", 0.604, 0.1215, 0.6871], ["Nb", 0.9273, 0.1942, 0.7728], ["Nb", 0.1343, 0.0937, 0.934], ["O", 0.6303, 0.1234, 0.3909], ["O", 0.9083, 0.1659, 0.6223], ["O", 0.4892, 0.0985, 0.6483], ["Nb", 0.0177, 0.6603, 0.9353], ["O", 0.6491, 0.4508, 0.5056], ["O", 0.2439, 0.0721, 0.6355], ["O", 0.9907, 0.4502, 0.4161], ["O", 0.1894, 0.0076, 0.5672], ["O", 0.5227, 0.9165, 0.4569], ["O", 0.9417, 0.197, 0.7257], ["O", 0.4843, 0.2242, 0.7093], ["O", 0.1447, 0.1146, 0.4914], ["Nb", 0.9236, 0.1554, 0.6735], ["O", 0.6826, 0.7778, 0.4119], ["O", 0.89, 0.4149, 0.4922], ["O", 0.3723, 0.4025, 0.7246], ["O", 0.8007, 0.9515, 0.881], ["O", 0.0474, 0.8692, 0.8468], ["O", 0.4516, 0.5763, 0.9086], ["O", 0.4204, 0.0976, 0.8627], ["O", 0.1313, 0.5473, 0.9571], ["O", 0.2427, 0.3692, 0.9608], ["O", 0.3393, 0.7685, 0.8795], ["O", 0.8794, 0.7473, 0.9158], ["O", 0.9614, 0.054, 0.7916], ["Nb", 0.6372, 0.5041, 0.459], ["O", 0.5968, 0.0517, 0.9897], ["Nb", 0.5235, 0.9193, 0.964], ["O", 0.7612, 0.4253, 0.64], ["Nb", 0.7571, 0.6896, 0.5875], ["O", 0.6999, 0.21, 0.6004], ["O", 0.7771, 0.5188, 0.4407], ["O", 0.5219, 0.126, 0.4989], ["O", 0.1102, 0.1606, 0.9793], ["O", 0.0397, 0.0229, 0.4121], ["Nb", 0.8491, 0.4219, 0.934], ["Nb", 0.1352, 0.403, 0.921], ["O", 0.7539, 0.1688, 0.6812], ["Nb", 0.224, 0.188, 0.6676], ["O", 0.9762, 0.9494, 0.5207], ["Nb", 0.3566, 0.9203, 0.4352], ["O", 0.598, 0.6553, 0.4709], ["O", 0.2609, 0.472, 0.8983], ["O", 0.771, 0.3962, 0.976], ["O", 0.2675, 0.7985, 0.4169], ["Nb", 0.0853, 0.0586, 0.5319], ["O", 0.5331, 0.2262, 0.9504], ["O", 0.2338, 0.3229, 0.7787], ["Nb", 0.7971, 0.4315, 0.53], ["O", 0.7294, 0.2582, 0.5317], ["O", 0.4017, 0.8992, 0.6182]]}, "definitions": "The barrier for holes is the channel's valence edge less the insulator's, and that for electrons is the insulator's conduction edge less the channel's. By our own rule, the glass's valence edge passes over one filled level for every 20 anions, which in oxides usually puts it 0.2 to 0.7 eV under the highest, and with nitrogen can put it further. Its conduction edge passes over up to as many empty levels that are spread over fewer than ten atoms.", "notes_on_the_results": {"caveats": ["The channel has next to no gap in this calculation, and any that the real one has would lower the barrier for electrons."]}, "run_times": ["r²SCAN and HSE06 on the channel's crystal in our DFT code (8 atoms): 55 s on 16 vCPUs (Intel Xeon).", "melt, quench and vibrations of the glass with PET-MAD, 6 runs (100 atoms): 1,700 to 2,120 s each on 4 vCPUs (AMD EPYC).", "r²SCAN relaxation of the glass in our DFT code, 6 runs (100 atoms): 446 to 1,122 s each on 16 vCPUs (AMD EPYC, Intel Xeon).", "levels of the glass in our DFT code, once with HSE06 and twice with dielectric-dependent PBE0, 6 runs (100 atoms): 338 to 763 s each on 16 vCPUs (AMD EPYC, Intel Xeon).", "melt and quench of the insulator on the channel with PET-MAD, 10 runs (235 atoms): 581 to 1,154 s each on 16 vCPUs (AMD EPYC, Intel Xeon).", "r²SCAN relaxation of the stack in our DFT code, 10 runs (235 atoms): 431 to 1,075 s each on 16 vCPUs (AMD EPYC, Intel Xeon)."]}